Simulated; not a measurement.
{"formula": "KFeS2", "space_group": "C2/c", "property": "lattice thermal conductivity", "of": {"temperature_K": 600}, "method": {"name": "the phonons' Boltzmann equation with three-phonon, four-phonon and isotope scattering but none by spins, and wave-like tunnelling between branches, on forces from r²SCAN", "program": "The DFT code, phono3py 4.13 and FourPhonon 1.3, with our own scripts for the force constants", "known_error": "In our tests near 300 K, some in PBEsol, crystals that were too anharmonic for this method or had imaginary modes came out at 0.3 to 4 times the measured value."}, "notes": ["The forces are those of the antiferromagnetic state that was calculated, at 0 K. Heat that the spins carry is left out, and so is their scattering of phonons. That scattering would lower the lattice's part, above all where the spins are disordered. In our test at 300 K, MnF₂, MnO and MnTe, and NiO and Fe₂O₃ with a U, came out at 0.7 to 1.4 times their measured conductivities, but Cr₂O₃ at 3.4 times.", "Wavevectors q are in the reciprocal axes of the conventional cell. After ≡ comes the shortest equivalent one.", "The remaining notes are on the crystal's structure and ground state.", "r²SCAN can choose the wrong magnetic order, or give one to a crystal that really has none."], "caution": "Some of these results are doubtful; see the notes after them.", "structure": {"cell": {"a": 7.086, "b": 11.338, "c": 5.42, "beta": 113.23}, "sites": [["K", "4e", 0, 0.1423, 0.25], ["Fe", "4e", 0, 0.5036, 0.25], ["S", "8f", 0.1949, 0.3911, 0.1067]], "relaxed_in": "r²SCAN", "starting_structure": "a measured one from the Crystallography Open Database"}, "values": {"conductivity_W_per_m_K": null}, "ground_state": {"method": "r²SCAN", "program": "dft", "energy_above_hull_meV_per_atom": 0, "magnetic_order": "antiferromagnetic"}, "notes_on_the_results": {"notes": ["The conductivity isn't settled, since in displacements as large as thermal motion's at 600 K the cubic forces are 30.3% of the harmonic ones, and we trust force constants of the lattice at rest only up to 30%. The fitted force constants give no imaginary phonon.", "Its phonons' widths are on average 10.8% of their frequencies, where we trust this perturbation theory only up to 8%. Without four-phonon scattering, whose calculated rates are unsure once they are so high, the mean width would be 5.4%. The solution itself came to 0.72 W/(m K), as a mean over directions. That and the figures below may be far off, and count as no values. In our tests, crystals that were too anharmonic mostly came out at 0.4 to 0.9 times their measured conductivities, but CuI at 4 times. The force constants were fitted to the forces in 178 randomly displaced supercells, with Born charges found by perturbation theory with PBEsol+U, on the crystal as relaxed in that, with a U of 3.5 eV on Fe.", "By direction, the solution came to 0.53 W/(m K) along a, 0.33 along b and 1.47 along c, and its principal values are 0.33, 0.37 and 1.47. The lowest lies along b.", "The heat capacity is 1.62 MJ/(m³ K). In displacements as large as classical thermal motion's, the cubic forces are 30% of the harmonic ones. The strongest bonds set that figure, which says little of a loosely held atom. Over all the modes, most of which carry little heat, the phonons' widths are on average 10.8% of their frequencies, and would be 5.4% without four-phonon scattering. Four-phonon collisions make 29% of the scattering of those that carry the heat.", "Half of the heat is carried by phonons below 81 cm⁻¹, and nine tenths below 227, in a spectrum that reaches 399 and whose widest gap runs from 238 to 284. Half is carried by free paths of over 2.0 nm, in modes that hold 4.2% of the heat capacity. Half is carried by phonons that are faster than 2.3 km/s, and half by those that live longer than 0.72 ps. These medians follow whichever modes still carry the heat, so more scattering can raise them. Those figures are of the mean over directions. In the worst one, half of the heat is carried by modes that hold 0.36% of the heat capacity, and the carriers' velocities have a median component that way of 1.3 km/s, and their lifetimes a median of 2.0 ps. In the best, those are 3.9%, 2.5 km/s and 0.62 ps.", "By frequency, in steps of 50 cm⁻¹ from zero, the shares of the heat are 38, 16, 13, 16, 9, 1 and 4%, with 2% above 350. By branch, counted from the lowest at each wavevector, the first 6 carry 14, 15, 17, 4, 1 and 1%, and the other 18 together 48%.", "These are the 8 modes with the largest shares of the heat on this mesh of 1,170 wavevectors, each with its number of equivalent wavevectors, its frequency, speed and lifetime, and their joint share: branch 3 at q = (0, 1/5, 1/13), ×4, 29 cm⁻¹, 4.5 km/s, 4.8 ps, 2.0%; branch 3 at q = (1/9, 0, 0), ×2, 20 cm⁻¹, 3.4 km/s, 12 ps, 1.6%; branch 3 at q = (0, 0, 1/13), ×2, 26 cm⁻¹, 5.1 km/s, 5.5 ps, 1.5%; branch 3 at q = (0, 1/5, 0), ×2, 20 cm⁻¹, 3.4 km/s, 6.2 ps, 1.0%; branch 1 at q = (0, 1/5, 0), ×2, 8 cm⁻¹, 1.3 km/s, 38 ps, 0.9%; branch 3 at q = (1/9, 1/5, −1/13), ×4, 31 cm⁻¹, 3.8 km/s, 2.6 ps, 0.8%; branch 3 at q = (1/9, 0, −1/13), ×2, 26 cm⁻¹, 4.8 km/s, 2.9 ps, 0.8%; branch 2 at q = (1/9, 1/5, −1/13), ×4, 21 cm⁻¹, 2.6 km/s, 5.3 ps, 0.7%. The modes nearest Γ also stand for the longer waves that the mesh misses, so their shares, and those of the lowest frequencies, depend on the mesh. The four-phonon rates are sampled at random, so the lifetime and share of a mode that is scattered mostly that way can be far off.", "It would be 42% higher without four-phonon scattering, the same with one isotope of each element, and 1% lower by relaxation times, which treat every collision as resisting the flow. Tunnelling between modes gives 24% of it, or 0.18 W/(m K), which is left out of the shares of the heat above. Our own correction for the longest sound waves, which phono3py's mesh samples poorly, gives 5% of the conductivity. In grains of 100 nm, whose walls scatter every phonon, it is 0.70 W/(m K), or 97% as much. That includes 0.18 W/(m K) of tunnelling, which was calculated again with the walls' scattering added to the modes' widths. Of the heat in those grains, tunnelling aside, half is carried below 90 cm⁻¹ and nine tenths below 228, and the lowest three branches carry 44%. With tunnelling, the conductivity within such a grain is 0.50 W/(m K) along a, 0.31 along b and 1.43 along c. Tunnelling isn't calculated again for the mean values without four-phonon scattering and with one isotope of each element, but is held at 0.18 W/(m K).", "By the fitted force constants, the lowest optical mode at Γ is 53 cm⁻¹, with 72% of its kinetic energy on S and 28% on K; and the lowest mode of the waves that double the cell, at the zone-boundary point q = (1, 0, 0) ≡ (0, 1, 0), is 28 cm⁻¹, with 44% of its kinetic energy on S, 38% on Fe and 18% on K. Under 40 cm⁻¹ the fit can be off by tens of cm⁻¹, and can hide a weak instability. A mode can be low because its atoms are heavy, so these shares needn't show which atom is held most loosely.", "At 600 K its phonons are strongly damped. Heat then also shifts their frequencies, which is left out, and can change the value by a third or more.", "A separate calculation of its harmonic spectrum, by frozen waves, found no imaginary mode at its own wavevectors.", "The remaining notes are on the crystal's structure and ground state.", "Without a U, the gap in r²SCAN of a compound with moments on an open d shell can be several times too narrow."]}, "run_times": {"this_property": ["Drawing of randomly displaced supercells: 2 s on 4 vCPUs (AMD EPYC).", "r²SCAN single point, 170 runs (spin-polarised): from 8 s (24 atoms, 18 k-points) to 25 s (24 atoms, 36 k-points) on 16 vCPUs (AMD EPYC), summing to 43 min.", "r²SCAN single point, 12 runs (24 atoms, 9 k-points, spin-polarised): 25 to 27 s each on 4 vCPUs (AMD EPYC), summing to 5.2 min.", "PBEsol+U single point, 2 runs (8 atoms, spin-polarised): 12 s (48 k-points) and 19 s (216 k-points) on 4 vCPUs (AMD EPYC).", "PBEsol+U relaxation (8 atoms, 48 k-points, spin-polarised, 6 steps): 13 s on 4 vCPUs (AMD EPYC).", "PBEsol+U single point with band energies (8 atoms, 216 k-points, bands at 91 k-points, spin-polarised): 16 s on 16 vCPUs (AMD EPYC).", "PBEsol+U single point with band energies (8 atoms, 216 k-points, bands at 39 k-points, spin-polarised): 22 s on 4 vCPUs (AMD EPYC).", "PBEsol+U DFPT permittivity and Born charges with their ground state (8 atoms, 120 k-points, further k-points of its own for the field's response, spin-polarised): 32 s on 16 vCPUs (AMD EPYC).", "phono3py and FourPhonon, phonon Boltzmann transport with three-phonon scattering and randomly sampled four-phonon processes, after a fit of force constants to given forces (8 atoms, 1,170 three-phonon q-points): 5.5 min on 16 vCPUs (AMD EPYC).", "Together these used 14 vCPU-hours."]}}